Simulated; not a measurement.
{"formula": "Sr2Ir2Sn", "space_group": "C2/c", "property": "relaxed structure and formation energy", "method": {"name": "r²SCAN", "program": "our DFT code", "known_error": "On alloys and other crystals with few anions or none in our tests, it missed measured formation enthalpies by 0.05 eV per atom and volumes by 1.5% on average. Its competing phases and elements may have used any of our builds. Put on one zero, their energies agreed within 0.13 meV per atom in nine of ten, but about one magnetic run in fifty ended in another state."}, "notes": ["A learned potential took the relaxation's first steps, and DFT finished it. No distortion of lower symmetry was looked for, except any that an order of spins or orbitals brings, so the crystal may be unstable against one.", "The values with spin–orbit coupling rest on a further run, with no atom moved. All the others leave it out. In our tests on six compounds, our DFT code and VASP differed by 0.01 eV per atom on average in the coupling's effect on the formation energy.", "The hull is built from a list of measured and predicted phases of these elements, in the same method. Most of those were relaxed by a learned potential and then loosely by DFT, which in a few left the potential's cell as it was.", "In our tests the cohesive energies of 22 transition metals missed by 0.4 eV per atom on average, and a compound carries its elements' errors in proportion.", "The states at the Fermi level are averaged over about 0.1 eV.", "The formation energy is relative to fcc Sr (ferromagnetic in r²SCAN, unlike the real metal; the moments lower that metal by about 8 meV per Sr atom), fcc Ir and grey Sn.", "Our list of phases has no other structure of this formula, so none was compared.", "r²SCAN puts grey tin, the reference for Sn, about 0.1 eV per atom too far below white tin, the metal (against the real difference in Mehl et al., arXiv:2010.07168). So a metal's formation energy can be about 0.1 eV too high for each Sn atom, as our fit to measured intermetallics also finds, with a wide scatter. That changes its energy above the hull only where elemental Sn is a competing phase."], "structure": {"cell": {"a": 10.237, "b": 6.14, "c": 8.073, "beta": 102.3}, "sites": [["Sr", "8f", 0.1459, 0.1376, 0.1421], ["Ir", "8f", 0.1445, 0.3451, 0.5086], ["Sn", "4e", 0, 0.5925, 0.25]], "relaxed_in": "r²SCAN", "before_relaxation": {"source": "a calculated one from the Open Quantum Materials Database", "space_group": "C2/c", "cell": {"a": 10.311, "b": 6.16, "c": 8.119, "beta": 102.34}, "sites": [["Sr", "8f", 0.146, 0.1376, 0.1425], ["Ir", "8f", 0.1443, 0.3459, 0.5085], ["Sn", "4e", 0, 0.5942, 0.25]]}}, "values": {"formation_energy_eV_per_atom": -0.554, "energy_above_hull_meV_per_atom": 0, "cohesive_energy_eV_per_atom": 4.77, "band_gap_eV": 0.0, "states_at_fermi_level_per_eV_per_atom": 0.19, "unenhanced_sommerfeld_coefficient_mJ_per_K2_per_mol_of_atoms": 0.45, "density_g_per_cm3": 9.09, "volume_Å3_per_atom": 24.79, "magnetic_order": "none", "formation_energy_with_spin_orbit_eV_per_atom": -0.537, "band_gap_with_spin_orbit_eV": 0.0, "states_at_fermi_level_with_spin_orbit_per_eV_per_atom": 0.19, "dimensions_of_bonding": 3, "is_polar": false, "nearest_neighbours_Å": {"Ir–Ir": 2.49, "Ir–Sn": 2.71, "Sr–Ir": 3.15}, "neighbours": {"Sr": "6 Ir at 3.15 to 3.35 Å, 4 Sn at 3.37 to 3.84 Å and 5 Sr at 3.71 to 3.93 Å", "Ir": "1 Ir at 2.49 Å, 2 Sn at 2.71 and 2.75 Å and 6 Sr at 3.15 to 3.35 Å", "Sn": "4 Ir (2 at 2.71 and 2 at 2.75 Å) and 8 Sr at 3.37 to 3.84 Å"}, "lowest_mixture_of_other_formulas": [{"formula": "SrIr2", "space_group": "P4_132", "share_of_atoms": 0.6, "formation_energy_eV_per_atom": -0.379, "structure_is_from": "our own calculations"}, {"formula": "SrSn", "space_group": "Cmcm", "share_of_atoms": 0.4, "formation_energy_eV_per_atom": -0.795, "structure_is_from": "the Materials Project"}], "energy_above_that_mixture_meV_per_atom": -9}, "notes_on_the_results": {"notes": ["The relaxed crystal is itself among the listed phases, one from OQMD.", "No lower state came from starting with parallel spins.", "It has no gap, as the valence and conduction bands overlap, by at least 0.31 eV.", "With spin–orbit coupling it has no gap, as the valence and conduction bands overlap by at least 0.24 eV. Without it there is none, as they overlap by at least 0.31 eV. The two overlaps come from different k-points, so a change in them needn't all be the coupling's."]}, "run_times": {"relaxation_and_ground_state": ["The learned potential PET-MAD, first guess at the structure, which DFT may not use (10 atoms): 14 s on 4 vCPUs (AMD EPYC).", "Our DFT code, r²SCAN single point, 2 runs (10 atoms): 16 s (48 k-points, spin-polarised) and 18 s (144 k-points, light settings) on 4 vCPUs (AMD EPYC).", "Our DFT code, r²SCAN single point, 3 runs (10 atoms): from 8 s (144 k-points, spin-polarised, light settings) to 14 s (384 k-points) on 16 vCPUs (AMD EPYC), summing to 34 s.", "Our DFT code, r²SCAN relaxation (10 atoms, 180 k-points, 7 steps): 17 s on 16 vCPUs (AMD EPYC).", "Our DFT code, r²SCAN single point with band energies (10 atoms, 192 k-points, bands at 268 k-points): 24 s on 16 vCPUs (AMD EPYC).", "Our DFT code, r²SCAN single point with band energies (10 atoms, 192 k-points, bands at 12 k-points): 18 s on 4 vCPUs (AMD EPYC).", "Our DFT code, r²SCAN single point with density of states (10 atoms, 75 k-points, 600-point k-mesh for the density of states): 13 s on 16 vCPUs (AMD EPYC).", "Our DFT code, r²SCAN+SOC single point with density of states (10 atoms, 75 k-points, 600-point k-mesh for the density of states): 39 s on 16 vCPUs (AMD EPYC).", "Our DFT code, r²SCAN+SOC single point with band energies (10 atoms, 75 k-points, bands at 12 k-points): 17 s on 16 vCPUs (AMD EPYC).", "Together these used 43 vCPU-minutes."]}}